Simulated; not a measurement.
{"formula": "VFe2Pt2", "space_group": "C2/m", "property": "relaxed structure and formation energy", "method": {"name": "r²SCAN", "program": "dft", "known_error": "On magnetic metals in our tests, it missed measured formation enthalpies by 0.08 eV per atom and volumes by 2% on average. Its competing phases and elements may have used any of our builds. Put on one zero, their energies agreed within 0.13 meV per atom in nine of ten, but about one magnetic run in fifty ended in another state."}, "notes": ["A learned potential took the relaxation's first steps, and DFT finished it. No distortion of lower symmetry was looked for, except any that an order of spins or orbitals brings, so the crystal may be unstable against one.", "The values with spin–orbit coupling rest on a further run, with no atom moved and the spins started along c. All the others leave it out.", "The hull is built from a list of measured and predicted phases of these elements, in the same method. Most of those were relaxed by a learned potential and then loosely by DFT, which in a few left the potential's cell as it was.", "In our tests the cohesive energies of 22 transition metals missed by 0.4 eV per atom on average, and a compound carries its elements' errors in proportion.", "The states at the Fermi level are averaged over about 0.1 eV.", "The formation energy is relative to bcc V, ferromagnetic bcc Fe and fcc Pt.", "Our list of phases has no other structure of this formula, so none was compared.", "r²SCAN puts the magnetic metals Cr, Fe and Co too low in energy beside many of their compounds, so one that has been made can seem unstable, most of all where that element is among its competing phases. In our tests, the formation energies of CoSb, Co₂P, Zr₂Co, HfCo₂, FeGe, FeSi and Cr₃Si lay about 0.1 to 0.2 eV per atom above measured ones, but those of Pt's alloys with Cr or Fe (CrPt₃, FePt, FePt₃ and Fe₃Pt) lay about as far below.", "r²SCAN can give a metal moments that are too large, or that the real one lacks, and can choose the wrong order."], "structure": {"cell": {"a": 8.43, "b": 3.812, "c": 5.97, "beta": 133.67}, "sites": [["V", "2a", 0, 0, 0], ["Fe", "4i", 0.406, 0, 0.2069], ["Pt", "4i", 0.2071, 0, 0.6179]], "relaxed_in": "r²SCAN", "before_relaxation": {"source": "a calculated one from the Alexandria database", "space_group": "C2/m", "cell": {"a": 8.462, "b": 3.792, "c": 6.029, "beta": 134.45}, "sites": [["V", "2a", 0, 0, 0], ["Fe", "4i", 0.4013, 0, 0.202], ["Pt", "4i", 0.2076, 0, 0.6172]]}}, "values": {"formation_energy_eV_per_atom": -0.376, "energy_above_hull_meV_per_atom": 71, "cohesive_energy_eV_per_atom": 5.45, "band_gap_eV": 0.0, "states_at_fermi_level_per_eV_per_atom": 0.63, "unenhanced_sommerfeld_coefficient_mJ_per_K2_per_mol_of_atoms": 1.47, "density_g_per_cm3": 13.23, "volume_Å3_per_atom": 13.88, "magnetic_order": "ferrimagnetic", "kind_of_order_is_decided_in_this_method": true, "net_moment_μB_per_formula_unit": 4.48, "formation_energy_with_spin_orbit_eV_per_atom": -0.368, "band_gap_with_spin_orbit_eV": 0.0, "states_at_fermi_level_with_spin_orbit_per_eV_per_atom": 0.65, "dimensions_of_bonding": 3, "is_polar": false, "nearest_neighbours_Å": {"Fe–Pt": 2.65, "V–Fe": 2.67}, "neighbours": {"V": "6 Fe (4 at 2.67 and 2 at 2.72 Å) and 6 Pt (4 at 2.67 and 2 at 2.79 Å) [cuboctahedron]", "Fe": "6 Pt (4 at 2.65 and 2 at 2.74 Å), 3 Fe (1 at 2.66 and 2 at 2.77 Å) and 3 V (2 at 2.67 and 1 at 2.72 Å) [cuboctahedron]", "Pt": "6 Fe (4 at 2.65 and 2 at 2.74 Å), 3 V (2 at 2.67 and 1 at 2.79 Å) and 3 Pt (1 at 2.72 and 2 at 2.75 Å) [cuboctahedron]"}, "shortest_distances_of_other_pairs_Å": {"V–V": 3.81}, "lowest_mixture_of_other_formulas": [{"formula": "VFePt2", "space_group": "Pmmn", "share_of_atoms": 0.686, "formation_energy_eV_per_atom": -0.55, "structure_is_by_analogy": true}, {"formula": "Fe8Pt", "space_group": "R-3", "share_of_atoms": 0.257, "formation_energy_eV_per_atom": -0.118, "structure_is_from": "our own calculations"}, {"formula": "VPt", "space_group": "Pmma", "share_of_atoms": 0.057, "formation_energy_eV_per_atom": -0.678, "structure_is_from": "the Materials Project"}], "energy_above_that_mixture_meV_per_atom": 71}, "run_times": {"relaxation_and_ground_state": ["The learned potential PET-OMat, first guess at the structure, which DFT may not use (5 atoms): 8 s on 4 vCPUs (AMD EPYC).", "r²SCAN single point (5 atoms, 144 k-points, spin-polarised): 32 s on 4 vCPUs (Intel Xeon).", "r²SCAN relaxation, 3 runs (spin-polarised): from 22 s (5 atoms, 600 k-points, 7 steps) to 55 s (10 atoms, 300 k-points, 7 steps) on 16 vCPUs (Intel Xeon), summing to 1.7 min.", "r²SCAN single point, 6 runs (5 atoms, light settings): from 11 s (500 k-points) to 53 s (500 k-points, spin-polarised) on 4 vCPUs (Intel Xeon), summing to 2.4 min.", "r²SCAN single point, 13 runs (spin-polarised): from 8 s (10 atoms, 250 k-points, light settings) to 78 s (10 atoms, 648 k-points) on 16 vCPUs (Intel Xeon), summing to 4.3 min.", "r²SCAN single point with band energies (5 atoms, 1,296 k-points, bands at 814 k-points, spin-polarised): 33 s on 16 vCPUs (Intel Xeon).", "r²SCAN single point with density of states (5 atoms, 300 k-points, 2,400-point k-mesh for the density of states, spin-polarised): 19 s on 16 vCPUs (Intel Xeon).", "r²SCAN+SOC single point with density of states (5 atoms, 300 k-points, 2,400-point k-mesh for the density of states): 65 s on 16 vCPUs (Intel Xeon).", "Together these used 2.3 vCPU-hours."]}}